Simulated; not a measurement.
{"formula": "Ru2NbSn", "space_group": "I4/mmm", "property": "Bader charges", "method": {"name": "r²SCAN, with Bader's analysis of the density", "program": "our DFT code", "known_error": "In our tests on over 100 crystals, our DFT code's and VASP's mean charges of an element differed by 0.01 e in the median, and by about 0.3 e at most, in perchlorates, where our DFT code's match a calculation with all the electrons."}, "notes": ["A Bader charge is not an oxidation state: in a salt it's usually smaller, and in an alloy it also counts how the atoms share the space.", "Our own script averages the atoms' charges, and gives any maximum of the density on a bond between two like atoms of a non-metal or metalloid to those atoms.", "Electrons between the atoms, as in an electride, count as an atom's unless the density has a maximum there.", "The values leave out spin–orbit coupling.", "The remaining notes are on the crystal's structure and ground state.", "The magnetic orders were compared without spin–orbit coupling, which is strong on Ru, and can change which is lowest.", "r²SCAN can give a metal moments that are too large, or that the real one lacks, and can choose the wrong order."], "caution": "The crystal's structure or ground state is in some doubt; see the notes after the results.", "structure": {"cell": {"a": 4.57, "c": 6.172}, "sites": [["Ru", "4d", 0, 0.5, 0.25], ["Nb", "2a", 0, 0, 0], ["Sn", "2b", 0, 0, 0.5]], "relaxed_in": "r²SCAN", "starting_structure": "a calculated one from the Open Quantum Materials Database"}, "values": {"mean_charges_e": {"Ru": -0.84, "Nb": 1.28, "Sn": 0.39}, "mean_basin_volumes_Å3": {"Ru": 17.7, "Nb": 13.2, "Sn": 15.9}}, "ground_state": {"method": "r²SCAN", "program": "our DFT code", "energy_above_hull_meV_per_atom": 44, "magnetic_order": "antiferromagnetic"}, "notes_on_the_results": {"notes": ["The remaining notes are on the crystal's structure and ground state.", "The crystal's relaxation began in space group Fm-3m with 4 atoms in the primitive cell, and didn't keep that symmetry.", "Another structure of this formula, one from OQMD in space group I4/mmm too, with much the same sites, lies 23 meV per atom below the crystal.", "Against the structure on which the magnetic orders were first compared, the lowest one's relaxation strains the crystal by up to 3.0%."]}, "run_times": {"this_property": ["Our DFT code, r²SCAN single point with Bader charges (8 atoms, 1,728 k-points, spin-polarised): 21 s on 16 vCPUs (AMD EPYC)."]}}